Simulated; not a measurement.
{"formula": "Mn2Ge2O7", "space_group": "C2/m", "property": "band gap", "method": {"name": "HSE06, without phonons or spin–orbit coupling", "program": "dft", "known_error": "In our tests on 44 magnetic insulators of 3d metals, HSE06 missed the measured gap, mostly an edge of absorption, by 0.7 eV on average, and was usually too wide."}, "notes": ["Whether the gap is direct is judged in the zone of the magnetic cell, which is twice as large as the crystal's primitive cell and folds its bands.", "HSE06 can hold up moments and open a false gap in a compound that is really a metal, as many with one d electron or a mixed valence are.", "The remaining notes are on the crystal's structure and ground state.", "r²SCAN+U can choose the wrong magnetic order, or give one to a crystal that really has none."], "caution": "The crystal's structure or ground state is in some doubt; see the notes after the results.", "structure": {"cell": {"a": 6.067, "b": 8.733, "c": 4.898, "beta": 97.07}, "sites": [["Mn", "4g", 0, 0.3116, 0], ["Ge", "4i", 0.2601, 0, 0.3957], ["O", "2c", 0, 0, 0.5], ["O", "4i", 0.4223, 0, 0.7294], ["O", "8j", 0.2479, 0.1747, 0.2051]], "relaxed_in": "r²SCAN+U (U = 1.7 eV on Mn)", "starting_structure": "a calculated one from the Open Quantum Materials Database"}, "values": {"band_gap_eV": 1.86, "gap_type": "indirect", "least_direct_gap_eV": 2.02, "sizes_of_the_largest_moments_within_atomic_spheres_μB": {"Mn": 3.41}}, "ground_state": {"method": "r²SCAN+U", "program": "dft", "energy_above_hull_meV_per_atom": 85, "band_gap_eV": 0.51, "magnetic_order": "antiferromagnetic", "kind_of_order_is_decided_in_this_method": false}, "notes_on_the_results": {"notes": ["The remaining notes are on the crystal's structure and ground state.", "The magnetic order is undecided, since the lowest states are too close to rank with confidence.", "The gap depends on the order: in r²SCAN+U and on the same k-points, another state, with a net moment of 8.0 μB per formula unit, has a gap that is 0.12 eV narrower."]}, "run_times": {"this_property": ["HSE06 single point with band energies (22 atoms, 30 k-points, bands at 2 k-points, spin-polarised): 52 s on 16 vCPUs (AMD EPYC)."]}}